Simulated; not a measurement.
{"formula": "V2RuB2", "space_group": "P4/mbm", "property": "a calculation that gave no result", "of": {"calculation": "the spins' linear response", "settings": {"transition": "Curie", "functional": "r2SCAN"}}, "method": {"name": "the spins' linear response, for the crystal as relaxed in r²SCAN", "program": "dft"}, "caution": "The crystal's structure or ground state is in some doubt; see the notes after the results.", "structure": {"cell": {"a": 5.736, "c": 3.02}, "sites": [["V", "4g", 0.1722, 0.6722, 0], ["Ru", "2b", 0, 0, 0.5], ["B", "4h", 0.3882, 0.8882, 0.5]], "relaxed_in": "r²SCAN", "starting_structure": "a calculated one from the Alexandria database"}, "ground_state": {"method": "r²SCAN", "program": "dft", "energy_above_hull_meV_per_atom": 61, "magnetic_order": "ferromagnetic", "kind_of_order_is_decided_in_this_method": false}, "notes_on_the_results": {"notes": ["The calculation in r²SCAN gave no ordering temperature. In this calculation the moments die, so there is nothing to couple.", "The remaining notes are on the crystal's structure and ground state.", "The magnetic order is undecided, since the lowest states are too close to rank with confidence. DFT often gives a metal weak moments that the real one lacks, so this one's may not be real."]}, "run_times": {"this_calculation": ["r²SCAN single point (10 atoms, 160 k-points, spin-polarised, light settings): 7 s on 4 vCPUs (AMD EPYC)."]}}